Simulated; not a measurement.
{"material": "amorphous Sb₁₇Ge₉Se₇₄", "nominal_atomic_percent": {"Ge": 9.0, "Sb": 17.0, "Se": 74.0}, "how_its_cells_were_made": "A learned potential (a NEP) cooled 6 melts of about 100 atoms (starting temperature 1200 K) at 0.7 K/ps, under 0.3 GPa, and another, PET-MAD, annealed them. VASP, in r²SCAN+rVV10 without spin, then relaxed each glass's atoms and volume at 0 K. The melts were cooled under a load, which was chosen to bring six trial glasses near their measured densities. So fast a quench leaves more disorder than a real glass has, and the composition may really crystallise or unmix.", "cell": "Number 2 of 6. One cell's values scatter about the glass's.", "atoms_in_the_cell": {"Ge": 9, "Sb": 18, "Se": 76}, "structure": {"method": "A learned potential's quench, last relaxed in r²SCAN+rVV10 by our DFT code.", "cubic_cell_side_angstrom": 14.656, "positions_angstrom": {"Ge": [[4.88, 10.61, 0.41], [2.79, 8.01, 2.25], [2.8, 13.72, 8.7], [2.42, 8.83, 5.7], [7.06, 6.44, 13.21], [9.75, 12.54, 7.14], [3.69, 4.06, 7.78], [3.68, 2.04, 1.7], [9.85, 0.97, 1.87]], "Sb": [[8.49, 12.89, 10.53], [11.4, 10.13, 0.56], [13.6, 14.54, 7.88], [7.65, 12.51, 0.38], [2.43, 2.58, 4.77], [10.2, 12.24, 3.51], [4.62, 12.59, 11.34], [5.13, 1.66, 12.61], [7.24, 4.04, 6.61], [0.9, 12.76, 5.47], [12.15, 12.1, 11.88], [2.12, 6.4, 9.64], [10.52, 1.16, 13.19], [8.26, 4.74, 10.21], [13.88, 8.37, 12.54], [14.22, 6.59, 2.11], [1.59, 3.06, 11.25], [9.95, 7.1, 5.08]], "Se": [[4.16, 2.04, 6.66], [14.12, 0.55, 12.3], [7.48, 1.93, 4.24], [10.15, 8.81, 8.02], [1.79, 6.5, 0.76], [4.07, 3.88, 3.11], [10.61, 2.34, 8.66], [13.36, 7.46, 6.08], [12.93, 2.1, 13.62], [3.01, 14.63, 12.52], [5.83, 7.18, 10.56], [12.21, 7.65, 8.13], [5.62, 1.48, 0.48], [2.91, 0.47, 3.31], [9.61, 2.79, 0.38], [1.72, 8.8, 11.59], [8.79, 10.69, 1.95], [0.2, 5.2, 10.9], [5.42, 12.36, 1.85], [4.84, 7.23, 12.76], [7.8, 0.1, 2.71], [7.97, 7.85, 11.48], [12.42, 4.68, 4.9], [7.55, 5.0, 1.92], [0.82, 8.63, 9.39], [8.12, 13.96, 8.15], [13.3, 5.68, 14.51], [11.1, 1.61, 3.78], [11.46, 8.52, 2.74], [11.47, 13.85, 10.19], [10.52, 3.43, 10.78], [6.4, 5.99, 3.79], [11.0, 6.18, 0.02], [10.4, 4.99, 3.61], [1.18, 0.75, 9.08], [3.27, 13.19, 6.45], [7.39, 4.16, 12.63], [4.96, 8.39, 1.34], [12.81, 2.46, 8.05], [0.13, 9.44, 6.04], [9.44, 1.2, 5.42], [9.98, 11.27, 12.88], [10.64, 11.02, 8.78], [14.05, 4.2, 3.28], [3.02, 3.76, 13.43], [10.72, 8.23, 13.47], [14.08, 13.12, 13.33], [2.47, 11.82, 10.04], [3.59, 8.9, 7.77], [3.9, 3.69, 10.15], [3.27, 10.57, 4.28], [1.78, 2.46, 0.31], [10.86, 14.0, 0.53], [7.28, 2.72, 8.89], [6.75, 10.48, 13.6], [13.06, 10.08, 10.68], [2.52, 13.44, 14.53], [7.2, 14.41, 12.31], [8.07, 6.93, 0.67], [14.08, 9.93, 14.54], [11.47, 13.84, 6.19], [9.18, 5.64, 7.21], [14.57, 0.53, 5.53], [2.67, 6.88, 4.37], [8.68, 11.35, 5.39], [5.84, 9.08, 7.04], [5.35, 5.69, 7.3], [12.26, 10.55, 3.67], [1.61, 5.07, 7.34], [2.86, 11.21, 13.85], [4.84, 14.54, 9.59], [6.34, 11.25, 7.74], [1.71, 10.11, 2.57], [14.39, 12.02, 7.69], [7.68, 7.91, 4.11], [6.58, 10.92, 10.09]]}}, "density": {"method": "The volume that VASP's r²SCAN+rVV10 gave after the learned potential's quench.", "known_error": "It was about 4% under the measured density in 32 chalcogenide glasses and films.", "g_per_cm3": 4.67}, "thermal_conductivity": {"method": "Calculated by the harmonic theory of Allen and Feldman, in r²SCAN+rVV10 without spin, by our plane-wave PAW DFT code. That relaxed the cell's atoms again at its volume, to 0.003 eV/Å, and found its force constants by perturbation theory, at 300 eV and Γ. They were interpolated to 4×4×4 wavevectors, with the long-ranged forces of the Born charges. A mode's diffusivity sums its couplings to the others by the heat flux, and we gave that sum's delta function a Gaussian's standard deviation of 0.34 meV, which is four spacings of the lower half of the modes. The modes have Bose–Einstein statistics, and the structure is frozen at every temperature. Anharmonicity, the long free paths of sound waves, any electrons' heat and a film's interfaces are left out.", "known_error": "It usually reads low, and it failed its check on changes. For about 35 chalcogenide glasses and films at room temperature, it gave a median of about 0.75 of the measured value, and 0.6 to 1.15 for eight in ten. Most bulk selenides read about 0.7, as did Ge₂Sb₂Te₅, the best-measured film, while one laboratory's films and two Te-rich glasses mostly read high. It followed the changes among bulk Ge–Ga–Se glasses, but among like tellurides it did worse than assuming none. Other temperatures are unchecked, and many such glasses soften or crystallise below 600 K.", "at_300_k_w_per_m_k": 0.145, "along_x_y_and_z_at_300_k_w_per_m_k": [0.144, 0.124, 0.166], "by_temperature_w_per_m_k": {"100 K": 0.133, "150 K": 0.14, "200 K": 0.143, "250 K": 0.144, "300 K": 0.145, "400 K": 0.146, "500 K": 0.146, "600 K": 0.146}}, "dielectric_response": {"method": "Perturbation theory in r²SCAN+rVV10 by our DFT code, on one shifted k-point, with the ions' part from the harmonic modes at Γ. One soft mode can dominate that part in a cell.", "known_error": "These weren't checked against measurements, and defect levels in a quenched cell's gap can inflate them. In 99 chalcogenide cells the electronic constant was a median 6% above that of a method in VASP, and the static one 9%. In this cell, the program warned that the k-points may be too few for this response.", "electronic_dielectric_constant": 9.67, "static_dielectric_constant": 18.3, "mean_born_charges_e": {"Ge": 2.58, "Sb": 3.21, "Se": -1.07}}, "run_times": ["r²SCAN+rVV10 relaxation, perturbation theory with a field and Allen–Feldman sums in our DFT code (103 atoms): 1,180 s on 16 vCPUs (AMD EPYC)."]}